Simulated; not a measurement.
{"formula": "CaAlPaO5", "space_group": "C2/c", "property": "spin–orbit splittings at the band edges", "method": {"name": "r²SCAN with spin–orbit coupling", "program": "dft", "known_error": "In our tests on 11 semiconductors with no atom heavier than tellurium, r²SCAN's split-off energies were typically 5% under the measured ones (in Carrier and Wei, arXiv:cond-mat/0403409), while its gaps are usually too narrow, and its spin splittings have had only one test against measurement (Sakano et al., arXiv:1205.3005)."}, "notes": ["The bands, and so the gap, were made self-consistent with spin–orbit coupling, with no atom moved.", "The crystal has an inversion, which with time reversal keeps every level twofold, so no band's spins are split.", "Coordinates of k are in the reciprocal axes of the conventional cell.", "The remaining notes are on the crystal's structure and ground state.", "Few compounds of Pa have been made, so a missing competing phase is likelier than usual.", "Where empty 5f levels set the gap, that in r²SCAN can be far narrower than a hybrid functional's, and we haven't tested it against measurement.", "With spin–orbit coupling a gap in r²SCAN is usually too narrow, so it needn't be nearer the real one than the gap without."], "structure": {"cell": {"a": 6.864, "b": 9.319, "c": 7.801, "beta": 112.34}, "sites": [["Ca", "4e", 0, 0.3449, 0.25], ["Al", "4e", 0, 0.6824, 0.25], ["Pa", "4a", 0, 0, 0], ["O", "4e", 0, 0.099, 0.25], ["O", "8f", 0.1237, 0.2034, 0.6404], ["O", "8f", 0.1711, 0.4394, 0.9115]], "relaxed_in": "r²SCAN", "starting_structure": "a calculated one from the Alexandria database"}, "values": {"r²SCAN_gap_without_the_coupling_eV": 3.83, "r²SCAN_gap_with_the_coupling_eV": 3.59, "valence_top_at": "zone-boundary point k = (0, 1, 0)", "conduction_bottom_at": "zone-boundary point k = (0.5, 0.5, 0)", "valence_spin_splitting_meV": 0, "valence_spin_splitting_coefficient_α_eV_Å": 0, "conduction_spin_splitting_meV": 0, "conduction_spin_splitting_coefficient_α_eV_Å": 0}, "ground_state": {"method": "r²SCAN", "program": "dft", "energy_above_hull_meV_per_atom": 106, "magnetic_order": "none"}, "notes_on_the_results": {"notes": ["Without the coupling, neither edge is a threefold level that lies clear of the other bands, so no split-off energy is given."]}, "run_times": {"this_property": ["r²SCAN+SOC single point with band energies (16 atoms, 45 k-points, with a search for the band edges over many further k-points): 9 s on 16 vCPUs (AMD EPYC)."]}}